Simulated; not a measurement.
{"series": "on hydroxylated wurtzite ZnO(10-10), with 3.0 terminal OH, 3.0 bridging OH and 3.0 H₂O per nm²: HfL₄ binds at O–H and loses L as HL", "what_changes": "the ligand L", "about": "These values are gathered from the members' own records, and the series may have further members that aren't given here. A pair of members is compared in the methods that have both. The methods disagree on it if two put it in opposite orders, each by more than any stated margin, and it's otherwise too close to tell if one is within that margin. Signs are counted likewise. A percentage is null where the mean size is within the margin. Agreement between methods doesn't show that they're right.", "quantities": [{"quantity": "the barrier from the lowest earlier minimum on the surface to the saddle, in eV", "methods_and_checks": ["Plane-wave PAW DFT on slabs in the DFT code, with no zero-point terms. A learned potential proposed the structures, r²SCAN+rVV10 converged them, and any other method is a single point on those. This sort of step missed our check against measurements. Against 4 measured apparent activation energies, of silanes with silica's OH and of water with Al–CH₃, with zero-point terms added, r²SCAN+rVV10 was off by 0.27 eV on average (31% of their mean size), and too low in 2. On the same structures the error was 0.26 eV (30%) in HSE06-D3(BJ), 0.28 eV (33%) in rev-vdW-DF2, 0.48 eV (56%) in RPBE. Of 5 differences over 0.3 eV between those cases, r²SCAN+rVV10 had the right sign in 3, and was off by 0.45 eV (55%) on average. One reference was measured in supercritical CO₂, and one is our slope through two measured rates. No barrier of a metal precursor, or on a nitride, was checked. As a rough test of energies, one molecule's ligand exchanges in r²SCAN+rVV10 released this share of a whole cycle's measured heat, which includes the film's condensation: 72% for Al₂O₃. RPBE has no dispersion term, so can put a state that dispersion binds, as it does a large adsorbed molecule, far too high. The methods' agreement is therefore also counted without it."], "members": [{"member": "NEtMe", "note": "Its own record lists a doubt. DFT also found a path with no barrier, whose end or products lie higher.", "r²SCAN+rVV10": 0.02, "HSE06-D3(BJ)": 0.03, "rev-vdW-DF2": 0.02, "RPBE": 0.0}, {"member": "NMe₂", "note": "Its own record lists a doubt. DFT also found a path with no barrier, whose end or products lie higher.", "r²SCAN+rVV10": 0.0, "HSE06-D3(BJ)": 0.01, "rev-vdW-DF2": -0.01, "RPBE": -0.04}], "agreement": {"margin": 0.03, "all methods but RPBE": {"on_each_member's_sign": {"agree": 0, "disagree": 0, "too_close_to_tell": 2}, "on_each_pair's_order": {"agree": 0, "disagree": 0, "too_close_to_tell": 1}}, "all methods": {"on_each_member's_sign": {"agree": 0, "disagree": 0, "too_close_to_tell": 2}, "on_each_pair's_order": {"agree": 0, "disagree": 0, "too_close_to_tell": 1}}, "HSE06-D3(BJ) against r²SCAN+rVV10": {"on_each_member's_sign": {"agree": 0, "disagree": 0, "too_close_to_tell": 2}, "on_each_pair's_order": {"agree": 0, "disagree": 0, "too_close_to_tell": 1}, "mean_difference": 0.01, "mean_absolute_difference_as_percent_of_the_mean_size": null, "mean_absolute_difference_in_changes_between_members_as_percent_of_their_mean_size": null}, "rev-vdW-DF2 against r²SCAN+rVV10": {"on_each_member's_sign": {"agree": 0, "disagree": 0, "too_close_to_tell": 2}, "on_each_pair's_order": {"agree": 0, "disagree": 0, "too_close_to_tell": 1}, "mean_difference": -0.005, "mean_absolute_difference_as_percent_of_the_mean_size": null, "mean_absolute_difference_in_changes_between_members_as_percent_of_their_mean_size": null}, "RPBE against r²SCAN+rVV10": {"on_each_member's_sign": {"agree": 0, "disagree": 0, "too_close_to_tell": 2}, "on_each_pair's_order": {"agree": 0, "disagree": 0, "too_close_to_tell": 1}, "mean_difference": -0.03, "mean_absolute_difference_as_percent_of_the_mean_size": null, "mean_absolute_difference_in_changes_between_members_as_percent_of_their_mean_size": null}}}, {"quantity": "the largest rise on the whole way from the reactants to the products, any desorption included, in eV", "methods_and_checks": ["Plane-wave PAW DFT on slabs in the DFT code, with no zero-point terms. A learned potential proposed the structures, r²SCAN+rVV10 converged them, and any other method is a single point on those. This sort of step missed our check against measurements. Against 4 measured apparent activation energies, of silanes with silica's OH and of water with Al–CH₃, with zero-point terms added, r²SCAN+rVV10 was off by 0.27 eV on average (31% of their mean size), and too low in 2. On the same structures the error was 0.26 eV (30%) in HSE06-D3(BJ), 0.28 eV (33%) in rev-vdW-DF2, 0.48 eV (56%) in RPBE. Of 5 differences over 0.3 eV between those cases, r²SCAN+rVV10 had the right sign in 3, and was off by 0.45 eV (55%) on average. One reference was measured in supercritical CO₂, and one is our slope through two measured rates. No barrier of a metal precursor, or on a nitride, was checked. As a rough test of energies, one molecule's ligand exchanges in r²SCAN+rVV10 released this share of a whole cycle's measured heat, which includes the film's condensation: 72% for Al₂O₃. RPBE has no dispersion term, so can put a state that dispersion binds, as it does a large adsorbed molecule, far too high. The methods' agreement is therefore also counted without it."], "members": [{"member": "NEtMe", "note": "Its own record lists a doubt. DFT also found a path with no barrier, whose end or products lie higher.", "r²SCAN+rVV10": 0.02, "HSE06-D3(BJ)": 0.03, "rev-vdW-DF2": 0.02, "RPBE": 1.32}, {"member": "NMe₂", "note": "Its own record lists a doubt. DFT also found a path with no barrier, whose end or products lie higher.", "r²SCAN+rVV10": 0.09, "HSE06-D3(BJ)": 0.01, "rev-vdW-DF2": 0.0, "RPBE": 0.96}], "agreement": {"margin": 0.03, "all methods but RPBE": {"on_each_member's_sign": {"agree": 0, "disagree": 0, "too_close_to_tell": 2}, "on_each_pair's_order": {"agree": 0, "disagree": 0, "too_close_to_tell": 1}}, "all methods": {"on_each_member's_sign": {"agree": 0, "disagree": 0, "too_close_to_tell": 2}, "on_each_pair's_order": {"agree": 0, "disagree": 1}}, "HSE06-D3(BJ) against r²SCAN+rVV10": {"on_each_member's_sign": {"agree": 0, "disagree": 0, "too_close_to_tell": 2}, "on_each_pair's_order": {"agree": 0, "disagree": 0, "too_close_to_tell": 1}, "mean_difference": -0.035, "mean_absolute_difference_as_percent_of_the_mean_size": 81.8, "mean_absolute_difference_in_changes_between_members_as_percent_of_their_mean_size": 128.6}, "rev-vdW-DF2 against r²SCAN+rVV10": {"on_each_member's_sign": {"agree": 0, "disagree": 0, "too_close_to_tell": 2}, "on_each_pair's_order": {"agree": 0, "disagree": 0, "too_close_to_tell": 1}, "mean_difference": -0.045, "mean_absolute_difference_as_percent_of_the_mean_size": 81.8, "mean_absolute_difference_in_changes_between_members_as_percent_of_their_mean_size": 128.6}, "RPBE against r²SCAN+rVV10": {"on_each_member's_sign": {"agree": 1, "disagree": 0, "too_close_to_tell": 1}, "on_each_pair's_order": {"agree": 0, "disagree": 1}, "mean_difference": 1.08, "mean_absolute_difference_as_percent_of_the_mean_size": 1972.7, "mean_absolute_difference_in_changes_between_members_as_percent_of_their_mean_size": 614.3}}}, {"quantity": "the saddle's energy from the gas, in eV", "methods_and_checks": ["Plane-wave PAW DFT on slabs in the DFT code, with no zero-point terms. A learned potential proposed the structures, r²SCAN+rVV10 converged them, and any other method is a single point on those. This sort of step missed our check against measurements. Against 4 measured apparent activation energies, of silanes with silica's OH and of water with Al–CH₃, with zero-point terms added, r²SCAN+rVV10 was off by 0.27 eV on average (31% of their mean size), and too low in 2. On the same structures the error was 0.26 eV (30%) in HSE06-D3(BJ), 0.28 eV (33%) in rev-vdW-DF2, 0.48 eV (56%) in RPBE. Of 5 differences over 0.3 eV between those cases, r²SCAN+rVV10 had the right sign in 3, and was off by 0.45 eV (55%) on average. One reference was measured in supercritical CO₂, and one is our slope through two measured rates. No barrier of a metal precursor, or on a nitride, was checked. As a rough test of energies, one molecule's ligand exchanges in r²SCAN+rVV10 released this share of a whole cycle's measured heat, which includes the film's condensation: 72% for Al₂O₃. RPBE has no dispersion term, so can put a state that dispersion binds, as it does a large adsorbed molecule, far too high. The methods' agreement is therefore also counted without it."], "members": [{"member": "NEtMe", "note": "Its own record lists a doubt. DFT also found a path with no barrier, whose end or products lie higher.", "r²SCAN+rVV10": -1.52, "HSE06-D3(BJ)": -1.38, "rev-vdW-DF2": -1.08, "RPBE": 1.32}, {"member": "NMe₂", "note": "Its own record lists a doubt. DFT also found a path with no barrier, whose end or products lie higher.", "r²SCAN+rVV10": -1.64, "HSE06-D3(BJ)": -1.49, "rev-vdW-DF2": -1.19, "RPBE": 0.92}], "agreement": {"margin": 0.03, "all methods but RPBE": {"on_each_member's_sign": {"agree": 2, "disagree": 0}, "on_each_pair's_order": {"agree": 1, "disagree": 0}}, "all methods": {"on_each_member's_sign": {"agree": 0, "disagree": 2}, "on_each_pair's_order": {"agree": 1, "disagree": 0}}, "HSE06-D3(BJ) against r²SCAN+rVV10": {"on_each_member's_sign": {"agree": 2, "disagree": 0}, "on_each_pair's_order": {"agree": 1, "disagree": 0}, "mean_difference": 0.145, "mean_absolute_difference_as_percent_of_the_mean_size": 9.2, "mean_absolute_difference_in_changes_between_members_as_percent_of_their_mean_size": 8.3}, "rev-vdW-DF2 against r²SCAN+rVV10": {"on_each_member's_sign": {"agree": 2, "disagree": 0}, "on_each_pair's_order": {"agree": 1, "disagree": 0}, "mean_difference": 0.445, "mean_absolute_difference_as_percent_of_the_mean_size": 28.2, "mean_absolute_difference_in_changes_between_members_as_percent_of_their_mean_size": 8.3}, "RPBE against r²SCAN+rVV10": {"on_each_member's_sign": {"agree": 0, "disagree": 2}, "on_each_pair's_order": {"agree": 1, "disagree": 0}, "mean_difference": 2.7, "mean_absolute_difference_as_percent_of_the_mean_size": 170.9, "mean_absolute_difference_in_changes_between_members_as_percent_of_their_mean_size": 233.3}}}, {"quantity": "the adsorption energy, in eV", "methods_and_checks": ["Plane-wave PAW DFT on slabs in the DFT code, with no zero-point terms. A learned potential proposed the structures, r²SCAN+rVV10 converged them, and any other method is a single point on those. This sort of step missed our check against measurements. Against 4 measured apparent activation energies, of silanes with silica's OH and of water with Al–CH₃, with zero-point terms added, r²SCAN+rVV10 was off by 0.27 eV on average (31% of their mean size), and too low in 2. On the same structures the error was 0.26 eV (30%) in HSE06-D3(BJ), 0.28 eV (33%) in rev-vdW-DF2, 0.48 eV (56%) in RPBE. Of 5 differences over 0.3 eV between those cases, r²SCAN+rVV10 had the right sign in 3, and was off by 0.45 eV (55%) on average. One reference was measured in supercritical CO₂, and one is our slope through two measured rates. No barrier of a metal precursor, or on a nitride, was checked. As a rough test of energies, one molecule's ligand exchanges in r²SCAN+rVV10 released this share of a whole cycle's measured heat, which includes the film's condensation: 72% for Al₂O₃. RPBE has no dispersion term, so can put a state that dispersion binds, as it does a large adsorbed molecule, far too high. The methods' agreement is therefore also counted without it."], "members": [{"member": "NEtMe", "note": "Its own record lists a doubt.", "r²SCAN+rVV10": -1.54, "HSE06-D3(BJ)": -1.4, "rev-vdW-DF2": -1.1, "RPBE": 1.32}, {"member": "NMe₂", "note": "Its own record lists a doubt.", "r²SCAN+rVV10": -1.64, "HSE06-D3(BJ)": -1.5, "rev-vdW-DF2": -1.19, "RPBE": 0.96}], "agreement": {"margin": 0.03, "all methods but RPBE": {"on_each_member's_sign": {"agree": 2, "disagree": 0}, "on_each_pair's_order": {"agree": 1, "disagree": 0}}, "all methods": {"on_each_member's_sign": {"agree": 0, "disagree": 2}, "on_each_pair's_order": {"agree": 1, "disagree": 0}}, "HSE06-D3(BJ) against r²SCAN+rVV10": {"on_each_member's_sign": {"agree": 2, "disagree": 0}, "on_each_pair's_order": {"agree": 1, "disagree": 0}, "mean_difference": 0.14, "mean_absolute_difference_as_percent_of_the_mean_size": 8.8, "mean_absolute_difference_in_changes_between_members_as_percent_of_their_mean_size": 0.0}, "rev-vdW-DF2 against r²SCAN+rVV10": {"on_each_member's_sign": {"agree": 2, "disagree": 0}, "on_each_pair's_order": {"agree": 1, "disagree": 0}, "mean_difference": 0.445, "mean_absolute_difference_as_percent_of_the_mean_size": 28.0, "mean_absolute_difference_in_changes_between_members_as_percent_of_their_mean_size": 10.0}, "RPBE against r²SCAN+rVV10": {"on_each_member's_sign": {"agree": 0, "disagree": 2}, "on_each_pair's_order": {"agree": 1, "disagree": 0}, "mean_difference": 2.73, "mean_absolute_difference_as_percent_of_the_mean_size": 171.7, "mean_absolute_difference_in_changes_between_members_as_percent_of_their_mean_size": 260.0}}}, {"quantity": "the reaction energy, in eV", "methods_and_checks": ["Plane-wave PAW DFT on slabs in the DFT code, with no zero-point terms. A learned potential proposed the structures, r²SCAN+rVV10 converged them, and any other method is a single point on those. This sort of step missed our check against measurements. Against 4 measured apparent activation energies, of silanes with silica's OH and of water with Al–CH₃, with zero-point terms added, r²SCAN+rVV10 was off by 0.27 eV on average (31% of their mean size), and too low in 2. On the same structures the error was 0.26 eV (30%) in HSE06-D3(BJ), 0.28 eV (33%) in rev-vdW-DF2, 0.48 eV (56%) in RPBE. Of 5 differences over 0.3 eV between those cases, r²SCAN+rVV10 had the right sign in 3, and was off by 0.45 eV (55%) on average. One reference was measured in supercritical CO₂, and one is our slope through two measured rates. No barrier of a metal precursor, or on a nitride, was checked. As a rough test of energies, one molecule's ligand exchanges in r²SCAN+rVV10 released this share of a whole cycle's measured heat, which includes the film's condensation: 72% for Al₂O₃. RPBE has no dispersion term, so can put a state that dispersion binds, as it does a large adsorbed molecule, far too high. The methods' agreement is therefore also counted without it."], "members": [{"member": "NEtMe", "note": "Its own record lists a doubt.", "r²SCAN+rVV10": -1.9, "HSE06-D3(BJ)": -1.95, "rev-vdW-DF2": -1.58, "RPBE": -0.4}, {"member": "NMe₂", "note": "Its own record lists a doubt.", "r²SCAN+rVV10": -1.74, "HSE06-D3(BJ)": -1.78, "rev-vdW-DF2": -1.43, "RPBE": -0.46}], "agreement": {"margin": 0.03, "all methods but RPBE": {"on_each_member's_sign": {"agree": 2, "disagree": 0}, "on_each_pair's_order": {"agree": 1, "disagree": 0}}, "all methods": {"on_each_member's_sign": {"agree": 2, "disagree": 0}, "on_each_pair's_order": {"agree": 0, "disagree": 1}}, "HSE06-D3(BJ) against r²SCAN+rVV10": {"on_each_member's_sign": {"agree": 2, "disagree": 0}, "on_each_pair's_order": {"agree": 1, "disagree": 0}, "mean_difference": -0.045, "mean_absolute_difference_as_percent_of_the_mean_size": 2.5, "mean_absolute_difference_in_changes_between_members_as_percent_of_their_mean_size": 6.3}, "rev-vdW-DF2 against r²SCAN+rVV10": {"on_each_member's_sign": {"agree": 2, "disagree": 0}, "on_each_pair's_order": {"agree": 1, "disagree": 0}, "mean_difference": 0.315, "mean_absolute_difference_as_percent_of_the_mean_size": 17.3, "mean_absolute_difference_in_changes_between_members_as_percent_of_their_mean_size": 6.2}, "RPBE against r²SCAN+rVV10": {"on_each_member's_sign": {"agree": 2, "disagree": 0}, "on_each_pair's_order": {"agree": 0, "disagree": 1}, "mean_difference": 1.39, "mean_absolute_difference_as_percent_of_the_mean_size": 76.4, "mean_absolute_difference_in_changes_between_members_as_percent_of_their_mean_size": 137.5}}}]}